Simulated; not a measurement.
{"formula": "K3CaMg2H9", "space_group": "P-3m1", "property": "Bader charges", "method": {"name": "r²SCAN, with Bader's analysis of the density", "program": "our DFT code", "known_error": "In our tests on over 100 crystals, our DFT code's and VASP's mean charges of an element differed by 0.01 e in the median, and by about 0.3 e at most, in perchlorates, where our DFT code's match a calculation with all the electrons."}, "notes": ["A Bader charge is not an oxidation state: in a salt it's usually smaller, and in an alloy it also counts how the atoms share the space.", "Our own script averages the atoms' charges, and gives any maximum of the density on a bond between two like atoms of a non-metal or metalloid to those atoms.", "The remaining notes are on the crystal's structure and ground state.", "The gap in r²SCAN is typically 20 to 30% too narrow, by our tests."], "structure": {"cell": {"a": 5.842, "c": 7.199}, "sites": [["K", "1a", 0, 0, 0], ["K", "2d", "1/3", "2/3", 0.3213], ["Ca", "1b", 0, 0, 0.5], ["Mg", "2d", "1/3", "2/3", 0.8389], ["H", "3e", 0.5, 0, 0], ["H", "6i", 0.1758, 0.8242, 0.6819]], "relaxed_in": "r²SCAN", "starting_structure": "a calculated one from the Alexandria database"}, "values": {"mean_charges_e": {"K": 0.8, "Ca": 1.48, "Mg": 1.66, "H": -0.8}, "mean_basin_volumes_Å3": {"K": 20.2, "Ca": 13.9, "Mg": 6.1, "H": 14.0}}, "ground_state": {"method": "r²SCAN", "program": "our DFT code", "energy_above_hull_meV_per_atom": 25, "magnetic_order": "none"}, "run_times": {"this_property": ["Our DFT code, r²SCAN single point with Bader charges (15 atoms, 243 k-points): 9 s on 4 vCPUs (Intel Xeon)."]}}